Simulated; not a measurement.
{"formula": "Mg3Pd12Al", "space_group": "P4/mmm", "property": "optical response and colour of a metal", "method": {"name": "r²SCAN", "program": "dft", "known_error": "In our tests on 21 metals, its reflectance near 633 nm missed the measured one by 4 percentage points in the median, but by 19 to 28 in copper, TiN and AuAl₂, and in an earlier test by 38 in VN."}, "notes": ["The spectrum is that of independent particles, without local fields or spin–orbit coupling. The free electrons' damping isn't calculated, but taken as 0.1 eV. The transitions between bands are smeared by 0.1 eV, and their lifetimes, which would smooth peaks and dips, are left out.", "A reflectance is a flat surface's at normal incidence, and the colour is that of its mirror reflection in daylight. They and ε are means over polarisations. The film is free-standing and has that mean ε, and the sunlight is AM1.5G. The sphere is far smaller than the wavelength, and a value for a range is a mean over photon energy.", "The lowest plasmon is taken as the first energy at which ε₁ rises through zero with an ε₂ under 2, or under 5 if that zero is sharp."], "structure": {"cell": {"a": 3.922, "c": 15.623}, "sites": [["Mg", "1a", 0, 0, 0], ["Mg", "2g", 0, 0, 0.2533], ["Pd", "1c", 0.5, 0.5, 0], ["Pd", "1d", 0.5, 0.5, 0.5], ["Pd", "2h", 0.5, 0.5, 0.2525], ["Pd", "4i", 0, 0.5, 0.1264], ["Pd", "4i", 0, 0.5, 0.3804], ["Al", "1b", 0, 0, 0.5]], "relaxed_in": "r²SCAN", "starting_structure": "a calculated one from the Alexandria database"}, "values": {"unscreened_plasma_energy_of_free_electrons_eV": 4.8, "least_unscreened_plasma_energy_over_polarisations_eV": 4.63, "polarisation_of_plasmon_and_onset": "none, as they are those of the mean ε", "lowest_plasmon_eV": null, "interband_onset_eV": null, "reflectance_percent": {"450 nm": 60, "550 nm": 60, "633 nm": 59, "650 nm": 59}, "permittivity_at_633_nm": {"ε1": -5.4, "ε2": 19}, "interband_ε2": {"0.5 eV": 98, "0.75 eV": 52, "1 eV": 27, "1.25 eV": 18, "1.5 eV": 18, "2 eV": 19, "3 eV": 11, "5 eV": 4.6}, "plasmonic_quality_−ε1/ε2_at_633_nm": 0.28, "colour_CIELAB": {"L*": 82, "a*": 1, "b*": -1, "C*": 1}, "sunlight_absorbed_by_an_opaque_piece_percent": 33, "daylight_through_a_10_nm_film_percent": 24, "width_of_hyperbolic_range_eV": 0.0, "absorption_of_a_small_sphere_in_water_um2_per_um3": {"400 to 700 nm": 17, "700 to 1350 nm": 5.4}, "mean_interband_ε2_from_800_to_2500_nm": 37}, "ground_state": {"method": "r²SCAN", "program": "dft", "energy_above_hull_meV_per_atom": 20, "magnetic_order": "none"}, "notes_on_the_results": {"notes": ["The free electrons' plasma energy is 4.80 eV (4.9 across c and 4.6 along c). The mean ε₁ first rises through zero at 7.19 eV, but with an ε₂ of 2.7 that is too damped to count as a plasmon. With such a loss a zero counts only if its width is under a fifth of its energy, and this one's width is 5.31 eV. The mean ε has no plasmon up to 24 eV.", "The mean ε₂ of the transitions between bands is already over 1 at 0.3 eV, the lowest energy that is looked at, so no onset is given.", "The absorption of a small sphere of it in water has no strong, clear peak between 0.5 and 5 eV, but rises to 109 μm² per μm³ by 5 eV. The sphere's plasmon needs ε₁ near −3.5 and a small ε₂."]}, "run_times": {"this_property": ["r²SCAN single point with independent-particle optics (16 atoms, 256 k-points, 128-point k-mesh for the optics, 262 bands, k·p interpolation between the k-points): 5.0 min on 4 vCPUs (Intel Xeon)."]}}